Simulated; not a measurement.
{"material": "amorphous Hf₀.₈Y₀.₂O₁.₉ on GaN", "family": "amorphous insulators on GaN and silicon carbide", "design": {"channel": "GaN", "host": "Hf", "guest": "Y", "share": 0.2, "nitrogen": 0}, "what": "one periodic stack of amorphous Hf₀.₈Y₀.₂O₁.₉ and GaN(0001), with two interfaces", "formula": "Ga120Hf32Y8H18N120O85", "method": "Quenched from the melt with the learned potential PET-MAD, and partly relaxed in r²SCAN with the channel's inner planes held. The barriers use this stack's line-up, HSE06 edges for the channel, and dielectric-dependent PBE0 edges for the vibrating glass. The channel is two mirrored halves, whose backs are capped with hydrogen and face each other across a gap.", "check_against_measurements": {"summary": "Barriers for holes were compared with 18 photoemission values from three groups, mostly of simple oxides on GaN. A change of insulator within one group's values was 0.63 eV off, against 1.03 eV for predicting no change, but among the metal oxides alone it was hardly better than predicting no change. Barriers for electrons failed the same check (1.6 eV off, no better than no change), and oxynitrides, the interface's own dipole and the other properties are unchecked.", "properties": {"barrier for holes": {"bar": "missed, with an error in a change of 0.63 eV, where 0.5 was allowed and predicting no change gives 1.03", "least_change_taken_as_resolved": "0.65 eV"}}, "failed": {"barrier for electrons": "an error in a change of 1.63 eV, against a bar of 0.50 and 1.60 for predicting no change"}}, "known_limit": "Against 12 measured cases on GaN and SiC, ten of this method's conduction edges were within about 0.8 eV, as often high as low. MgO's was about 3 eV too low, and that of an oxide of Al and Ti 1.5 eV too high. So a change in the barrier for electrons between insulators was no better than predicting none.", "caveats": ["By our own rule, a cell is partly crystallised if its cations' strongest Bragg peak is over half a perfect crystal's. Glassy ones have 0.15 to 0.4 of it, and some lie between.", "The hybrid's gaps of these glasses can miss those of real films by about 2 eV either way. Silica's is 9.9 eV against a measured 8.9 (Afanas'ev and Stesmans, 2000), and MgO's barriers on GaN are 2.3 eV for holes and 0.1 for electrons, against a measured 1.2 and 2.8 (Supardan and colleagues, 2019)."], "against_photoemission": "This very pair wasn't compared. In the check's HfO₂ on GaN, the barrier for holes is 0.31 eV above the median of 2 series of measurements (whose values span 1.3 eV). This design may miss by another amount.", "quench_ps": 13.8, "partly_crystallised": false, "strongest_bragg_peak_of_the_cations": 0.296, "barriers_ev": {"electrons": 1.774, "holes": 1.347}, "r2scan_gap_at_one_k_point_ev": 2.384, "largest_force_left_ev_angstrom": 0.05, "structure_from_learned_potential": {"lattice_angstrom": [[9.567, 5.524, 0.0], [-9.567, 5.524, 0.0], [0.0, 0.0, 46.404]], "sites_fractional": [["Ga", 0.9995, 0.4966, 0.6043], ["Ga", 0.1649, 0.8302, 0.6071], ["Ga", 0.9964, 0.9973, 0.6066], ["Ga", 0.1631, 0.3308, 0.605], ["Ga", 0.3329, 0.666, 0.6035], ["Ga", 0.3291, 0.1631, 0.6045], ["Ga", 0.4954, 0.4925, 0.6025], ["Ga", 0.6622, 0.8309, 0.6042], ["Ga", 0.4949, 0.998, 0.6039], ["Ga", 0.6661, 0.3316, 0.604], ["Ga", 0.8299, 0.6638, 0.6051], ["Ga", 0.8272, 0.1605, 0.6037], ["N", 0.1647, 0.6656, 0.5913], ["N", 0.3275, 0.9963, 0.5913], ["N", 0.1631, 0.1642, 0.5916], ["N", 0.3287, 0.4954, 0.59], ["N", 0.4988, 0.8335, 0.5901], ["N", 0.4965, 0.3264, 0.5898], ["N", 0.6629, 0.6634, 0.5912], ["N", 0.8315, 0.9959, 0.5909], ["N", 0.6628, 0.1635, 0.5904], ["N", 0.8333, 0.4996, 0.591], ["N", 0.9988, 0.8317, 0.5923], ["N", 0.9963, 0.3282, 0.5909], ["Ga", 0.1664, 0.6671, 0.5491], ["Ga", 0.3322, 0.9992, 0.549], ["Ga", 0.1661, 0.1664, 0.5492], ["Ga", 0.3323, 0.4991, 0.5484], ["Ga", 0.5001, 0.8335, 0.5484], ["Ga", 0.4994, 0.3319, 0.5482], ["Ga", 0.6666, 0.6665, 0.5488], ["Ga", 0.8337, 0.9995, 0.5489], ["Ga", 0.6661, 0.1663, 0.5485], ["Ga", 0.8334, 0.5002, 0.5489], ["Ga", 0.0005, 0.8335, 0.5497], ["Ga", 0.9999, 0.3328, 0.5487], ["N", 0.0, 0.5, 0.5349], ["N", 0.1667, 0.8333, 0.5349], ["N", 0.0, 0.0, 0.5349], ["N", 0.1667, 0.3333, 0.5349], ["N", 0.3333, 0.6667, 0.5349], ["N", 0.3333, 0.1667, 0.5349], ["N", 0.5, 0.5, 0.5349], ["N", 0.6667, 0.8333, 0.5349], ["N", 0.5, 0.0, 0.5349], ["N", 0.6667, 0.3333, 0.5349], ["N", 0.8333, 0.6667, 0.5349], ["N", 0.8333, 0.1667, 0.5349], ["Ga", 0.0, 0.5, 0.4927], ["Ga", 0.1667, 0.8333, 0.4927], ["Ga", 0.0, 0.0, 0.4927], ["Ga", 0.1667, 0.3333, 0.4927], ["Ga", 0.3333, 0.6667, 0.4927], ["Ga", 0.3333, 0.1667, 0.4927], ["Ga", 0.5, 0.5, 0.4927], ["Ga", 0.6667, 0.8333, 0.4927], ["Ga", 0.5, 0.0, 0.4927], ["Ga", 0.6667, 0.3333, 0.4927], ["Ga", 0.8333, 0.6667, 0.4927], ["Ga", 0.8333, 0.1667, 0.4927], ["N", 0.1667, 0.6667, 0.4789], ["N", 0.3333, 1.0, 0.4789], ["N", 0.1667, 0.1667, 0.4789], ["N", 0.3333, 0.5, 0.4789], ["N", 0.5, 0.8333, 0.4789], ["N", 0.5, 0.3333, 0.4789], ["N", 0.6667, 0.6667, 0.4789], ["N", 0.8333, 1.0, 0.4789], ["N", 0.6667, 0.1667, 0.4789], ["N", 0.8333, 0.5, 0.4789], ["N", 0.0, 0.8333, 0.4789], ["N", 1.0, 0.3333, 0.4789], ["Ga", 0.1667, 0.6667, 0.4367], ["Ga", 0.3333, 1.0, 0.4367], ["Ga", 0.1667, 0.1667, 0.4367], ["Ga", 0.3333, 0.5, 0.4367], ["Ga", 0.5, 0.8333, 0.4367], ["Ga", 0.5, 0.3333, 0.4367], ["Ga", 0.6667, 0.6667, 0.4367], ["Ga", 0.8333, 1.0, 0.4367], ["Ga", 0.6667, 0.1667, 0.4367], ["Ga", 0.8333, 0.5, 0.4367], ["Ga", 0.0, 0.8333, 0.4367], ["Ga", 1.0, 0.3333, 0.4367], ["N", 0.0, 0.5, 0.4229], ["N", 0.1667, 0.8333, 0.4229], ["N", 0.0, 0.0, 0.4229], ["N", 0.1667, 0.3333, 0.4229], ["N", 0.3333, 0.6667, 0.4229], ["N", 0.3333, 0.1667, 0.4229], ["N", 0.5, 0.5, 0.4229], ["N", 0.6667, 0.8333, 0.4229], ["N", 0.5, 0.0, 0.4229], ["N", 0.6667, 0.3333, 0.4229], ["N", 0.8333, 0.6667, 0.4229], ["N", 0.8333, 0.1667, 0.4229], ["Ga", 0.0, 0.5, 0.3808], ["Ga", 0.1667, 0.8333, 0.3808], ["Ga", 0.0, 0.0, 0.3808], ["Ga", 0.1667, 0.3333, 0.3808], ["Ga", 0.3333, 0.6667, 0.3808], ["Ga", 0.3333, 0.1667, 0.3808], ["Ga", 0.5, 0.5, 0.3808], ["Ga", 0.6667, 0.8333, 0.3808], ["Ga", 0.5, 0.0, 0.3808], ["Ga", 0.6667, 0.3333, 0.3808], ["Ga", 0.8333, 0.6667, 0.3808], ["Ga", 0.8333, 0.1667, 0.3808], ["N", 0.1667, 0.6667, 0.367], ["N", 0.3333, 1.0, 0.367], ["N", 0.1667, 0.1667, 0.367], ["N", 0.3333, 0.5, 0.367], ["N", 0.5, 0.8333, 0.367], ["N", 0.5, 0.3333, 0.367], ["N", 0.6667, 0.6667, 0.367], ["N", 0.8333, 1.0, 0.367], ["N", 0.6667, 0.1667, 0.367], ["N", 0.8333, 0.5, 0.367], ["N", 0.0, 0.8333, 0.367], ["N", 1.0, 0.3333, 0.367], ["H", 0.3333, 1.0, 0.345], ["H", 0.1667, 0.1667, 0.345], ["H", 0.3333, 0.5, 0.345], ["H", 0.5, 0.8333, 0.345], ["H", 0.6667, 0.6667, 0.345], ["H", 0.6667, 0.1667, 0.345], ["H", 0.8333, 0.5, 0.345], ["H", 0.0, 0.8333, 0.345], ["H", 1.0, 0.3333, 0.345], ["Ga", 0.0022, 0.5062, 0.0023], ["Ga", 0.172, 0.8381, 0.0011], ["Ga", 0.0007, 0.9967, 0.0003], ["Ga", 0.1644, 0.341, 0.0013], ["Ga", 0.3352, 0.6704, 0.9985], ["Ga", 0.3326, 0.1696, 0.0002], ["Ga", 0.4965, 0.5007, 0.9967], ["Ga", 0.671, 0.8369, 0.9966], ["Ga", 0.5026, 0.0082, 0.0004], ["Ga", 0.6638, 0.3357, 0.0031], ["Ga", 0.8334, 0.6652, 0.9986], ["Ga", 0.8344, 0.1709, 0.0018], ["N", 0.172, 0.6714, 0.0144], ["N", 0.3362, 0.0067, 0.0147], ["N", 0.1644, 0.1693, 0.013], ["N", 0.3357, 0.506, 0.0135], ["N", 0.5045, 0.8387, 0.0116], ["N", 0.4966, 0.3379, 0.014], ["N", 0.6654, 0.6678, 0.0112], ["N", 0.834, 0.0001, 0.0133], ["N", 0.6676, 0.1698, 0.0148], ["N", 0.8323, 0.5016, 0.0149], ["N", 0.0003, 0.831, 0.0138], ["N", 0.9987, 0.3374, 0.0151], ["Ga", 0.1683, 0.6675, 0.0562], ["Ga", 0.3339, 0.0011, 0.0563], ["Ga", 0.1663, 0.1668, 0.0557], ["Ga", 0.3348, 0.5016, 0.0555], ["Ga", 0.5011, 0.8338, 0.0549], ["Ga", 0.499, 0.3346, 0.056], ["Ga", 0.6662, 0.6667, 0.0545], ["Ga", 0.8329, 0.9989, 0.0556], ["Ga", 0.6667, 0.1667, 0.0566], ["Ga", 0.8335, 0.5009, 0.0565], ["Ga", 0.9997, 0.8325, 0.0558], ["Ga", 1.0, 0.3338, 0.0567], ["N", 0.0, 0.5, 0.0698], ["N", 0.1667, 0.8333, 0.0698], ["N", 0.0, 0.0, 0.0698], ["N", 0.1667, 0.3333, 0.0698], ["N", 0.3333, 0.6667, 0.0698], ["N", 0.3333, 0.1667, 0.0698], ["N", 0.5, 0.5, 0.0698], ["N", 0.6667, 0.8333, 0.0698], ["N", 0.5, 0.0, 0.0698], ["N", 0.6667, 0.3333, 0.0698], ["N", 0.8333, 0.6667, 0.0698], ["N", 0.8333, 0.1667, 0.0698], ["Ga", 0.0, 0.5, 0.1119], ["Ga", 0.1667, 0.8333, 0.1119], ["Ga", 0.0, 0.0, 0.1119], ["Ga", 0.1667, 0.3333, 0.1119], ["Ga", 0.3333, 0.6667, 0.1119], ["Ga", 0.3333, 0.1667, 0.1119], ["Ga", 0.5, 0.5, 0.1119], ["Ga", 0.6667, 0.8333, 0.1119], ["Ga", 0.5, 0.0, 0.1119], ["Ga", 0.6667, 0.3333, 0.1119], ["Ga", 0.8333, 0.6667, 0.1119], ["Ga", 0.8333, 0.1667, 0.1119], ["N", 0.1667, 0.6667, 0.1257], ["N", 0.3333, 1.0, 0.1257], ["N", 0.1667, 0.1667, 0.1257], ["N", 0.3333, 0.5, 0.1257], ["N", 0.5, 0.8333, 0.1257], ["N", 0.5, 0.3333, 0.1257], ["N", 0.6667, 0.6667, 0.1257], ["N", 0.8333, 1.0, 0.1257], ["N", 0.6667, 0.1667, 0.1257], ["N", 0.8333, 0.5, 0.1257], ["N", 0.0, 0.8333, 0.1257], ["N", 1.0, 0.3333, 0.1257], ["Ga", 0.1667, 0.6667, 0.1679], ["Ga", 0.3333, 1.0, 0.1679], ["Ga", 0.1667, 0.1667, 0.1679], ["Ga", 0.3333, 0.5, 0.1679], ["Ga", 0.5, 0.8333, 0.1679], ["Ga", 0.5, 0.3333, 0.1679], ["Ga", 0.6667, 0.6667, 0.1679], ["Ga", 0.8333, 1.0, 0.1679], ["Ga", 0.6667, 0.1667, 0.1679], ["Ga", 0.8333, 0.5, 0.1679], ["Ga", 0.0, 0.8333, 0.1679], ["Ga", 1.0, 0.3333, 0.1679], ["N", 0.0, 0.5, 0.1817], ["N", 0.1667, 0.8333, 0.1817], ["N", 0.0, 0.0, 0.1817], ["N", 0.1667, 0.3333, 0.1817], ["N", 0.3333, 0.6667, 0.1817], ["N", 0.3333, 0.1667, 0.1817], ["N", 0.5, 0.5, 0.1817], ["N", 0.6667, 0.8333, 0.1817], ["N", 0.5, 0.0, 0.1817], ["N", 0.6667, 0.3333, 0.1817], ["N", 0.8333, 0.6667, 0.1817], ["N", 0.8333, 0.1667, 0.1817], ["Ga", 0.0, 0.5, 0.2239], ["Ga", 0.1667, 0.8333, 0.2239], ["Ga", 0.0, 0.0, 0.2239], ["Ga", 0.1667, 0.3333, 0.2239], ["Ga", 0.3333, 0.6667, 0.2239], ["Ga", 0.3333, 0.1667, 0.2239], ["Ga", 0.5, 0.5, 0.2239], ["Ga", 0.6667, 0.8333, 0.2239], ["Ga", 0.5, 0.0, 0.2239], ["Ga", 0.6667, 0.3333, 0.2239], ["Ga", 0.8333, 0.6667, 0.2239], ["Ga", 0.8333, 0.1667, 0.2239], ["N", 0.1667, 0.6667, 0.2377], ["N", 0.3333, 1.0, 0.2377], ["N", 0.1667, 0.1667, 0.2377], ["N", 0.3333, 0.5, 0.2377], ["N", 0.5, 0.8333, 0.2377], ["N", 0.5, 0.3333, 0.2377], ["N", 0.6667, 0.6667, 0.2377], ["N", 0.8333, 1.0, 0.2377], ["N", 0.6667, 0.1667, 0.2377], ["N", 0.8333, 0.5, 0.2377], ["N", 0.0, 0.8333, 0.2377], ["N", 1.0, 0.3333, 0.2377], ["H", 0.3333, 1.0, 0.2597], ["H", 0.1667, 0.1667, 0.2597], ["H", 0.3333, 0.5, 0.2597], ["H", 0.5, 0.8333, 0.2597], ["H", 0.6667, 0.6667, 0.2597], ["H", 0.6667, 0.1667, 0.2597], ["H", 0.8333, 0.5, 0.2597], ["H", 0.0, 0.8333, 0.2597], ["H", 1.0, 0.3333, 0.2597], ["O", 0.1714, 0.8229, 0.6475], ["O", 0.1487, 0.5624, 0.8736], ["O", 0.8147, 0.2154, 0.7454], ["O", 0.2053, 0.9378, 0.8253], ["O", 0.4215, 0.2953, 0.9096], ["Hf", 0.3468, 0.5096, 0.665], ["O", 0.2749, 0.2329, 0.8013], ["O", 0.8931, 0.752, 0.7003], ["O", 0.4105, 0.0246, 0.9068], ["O", 0.9418, 0.3835, 0.9175], ["O", 0.7463, 0.1449, 0.695], ["Hf", 0.8064, 0.5827, 0.8685], ["O", 0.0054, 0.0131, 0.6464], ["O", 0.8163, 0.0499, 0.8986], ["Hf", 0.3283, 0.8863, 0.8006], ["O", 0.5542, 0.6184, 0.6881], ["Y", 0.9819, 0.6414, 0.6735], ["Hf", 0.5915, 0.6466, 0.8398], ["Hf", 0.5039, 0.1935, 0.9341], ["O", 0.0003, 0.2666, 0.8694], ["Hf", 0.3226, 0.9493, 0.677], ["O", 0.048, 0.2739, 0.7733], ["O", 0.7744, 0.2347, 0.8016], ["O", 0.3389, 0.6897, 0.9579], ["O", 0.0264, 0.2157, 0.6975], ["O", 0.1682, 0.3713, 0.9621], ["O", 0.1859, 0.7627, 0.9118], ["O", 0.384, 0.8699, 0.8484], ["Hf", 0.0083, 0.0832, 0.8779], ["Y", 0.991, 0.8517, 0.8164], ["O", 0.1116, 0.5131, 0.746], ["O", 0.1668, 0.7708, 0.7058], ["Y", 0.0201, 0.8083, 0.9332], ["Hf", 0.851, 0.0611, 0.7258], ["O", 0.6657, 0.1293, 0.859], ["O", 0.7737, 0.6629, 0.8252], ["Hf", 0.3591, 0.8625, 0.9361], ["O", 0.4984, 0.1477, 0.6895], ["O", 0.3818, 0.3298, 0.7471], ["Hf", 0.6252, 0.9747, 0.6695], ["O", 0.6376, 0.8332, 0.8513], ["O", 0.6208, 0.4139, 0.7031], ["O", 0.5305, 0.9046, 0.7972], ["Hf", 0.9438, 0.3102, 0.6693], ["Y", 0.19, 0.3557, 0.7332], ["O", 0.1981, 0.8587, 0.962], ["O", 0.44, 0.1627, 0.8527], ["O", 0.6697, 0.6437, 0.8852], ["O", 0.5562, 0.1726, 0.7489], ["O", 0.0035, 0.7025, 0.8511], ["Hf", 0.4195, 0.3124, 0.8675], ["Hf", 0.4037, 0.1997, 0.7755], ["Hf", 0.552, 0.9258, 0.87], ["Hf", 0.7703, 0.5597, 0.7798], ["O", 0.4376, 0.8606, 0.6943], ["Hf", 0.9398, 0.3929, 0.7697], ["O", 0.471, 0.4539, 0.6415], ["O", 0.8832, 0.6012, 0.9077], ["O", 0.6533, 0.3356, 0.9632], ["Hf", 0.5233, 0.755, 0.769], ["O", 0.4868, 0.8166, 0.9079], ["O", 0.9155, 0.5094, 0.8007], ["Hf", 0.2721, 0.6817, 0.7228], ["O", 0.3579, 0.7881, 0.7591], ["O", 0.6905, 0.9423, 0.7544], ["Hf", 0.5237, 0.5018, 0.7255], ["O", 0.8418, 0.4111, 0.8565], ["O", 0.9848, 0.9678, 0.9604], ["O", 0.495, 0.0341, 0.9605], ["Hf", 0.6326, 0.2646, 0.8301], ["Hf", 0.2727, 0.3105, 0.9374], ["Hf", 0.8681, 0.0378, 0.9406], ["O", 0.1939, 0.6893, 0.8085], ["O", 0.4939, 0.1073, 0.8023], ["Hf", 0.6928, 0.2805, 0.716], ["O", 0.838, 0.1649, 0.9624], ["Y", 0.2371, 0.9152, 0.8708], ["O", 0.1595, 0.331, 0.6465], ["O", 0.514, 0.645, 0.802], ["O", 0.3319, 0.3374, 0.6913], ["Hf", 0.5019, 0.3098, 0.6669], ["O", 0.0034, 0.5253, 0.9629], ["O", 0.4813, 0.9861, 0.644], ["O", 0.1969, 0.0231, 0.6956], ["O", 0.4061, 0.4879, 0.8539], ["O", 0.8078, 0.1531, 0.6437], ["O", 0.8278, 0.6708, 0.6452], ["O", 0.6927, 0.8488, 0.9548], ["O", 0.9993, 0.4816, 0.644], ["Y", 0.1521, 0.5381, 0.9287], ["O", 0.4678, 0.4937, 0.9566], ["Hf", 0.153, 0.1475, 0.6718], ["O", 0.004, 0.0386, 0.7396], ["Hf", 0.7504, 0.7544, 0.6743], ["O", 0.5995, 0.3731, 0.7958], ["O", 0.2656, 0.9918, 0.7681], ["Hf", 0.8271, 0.4592, 0.9394], ["O", 0.2182, 0.5137, 0.6958], ["O", 0.4028, 0.5932, 0.7383], ["O", 0.6184, 0.4264, 0.8524], ["O", 0.2069, 0.229, 0.8631], ["O", 0.3187, 0.1538, 0.646], ["Hf", 0.6427, 0.0887, 0.7754], ["Hf", 0.056, 0.5604, 0.8346], ["O", 0.6548, 0.3353, 0.643], ["Y", 0.5525, 0.6664, 0.9247], ["O", 0.3407, 0.1913, 0.9599], ["Hf", 0.8283, 0.2614, 0.8853], ["O", 0.8021, 0.4441, 0.7497], ["O", 0.6564, 0.6201, 0.7548], ["O", 0.1357, 0.4164, 0.8252], ["O", 0.839, 0.6437, 0.9592], ["O", 0.6827, 0.2925, 0.9104], ["O", 0.6693, 0.8453, 0.6445], ["O", 0.2962, 0.4672, 0.9088], ["O", 0.9421, 0.7576, 0.774], ["O", 0.9834, 0.0443, 0.8317], ["Hf", 0.2084, 0.4265, 0.8671], ["O", 0.8836, 0.4172, 0.6943], ["Hf", 0.1055, 0.2305, 0.8105], ["Y", 0.0682, 0.8856, 0.7348], ["O", 0.7505, 0.9153, 0.696], ["O", 0.3538, 0.6561, 0.6419], ["O", 0.0809, 0.1657, 0.919], ["O", 0.0442, 0.9281, 0.8897]]}, "structure_after_r2scan": {"lattice_angstrom": [[9.567, 5.524, 0.0], [-9.567, 5.524, 0.0], [0.0, 0.0, 46.404]], "sites_fractional": [["Ga", 0.0007, 0.4961, 0.6044], ["Ga", 0.1664, 0.8301, 0.6071], ["Ga", 0.9978, 0.9973, 0.6066], ["Ga", 0.1646, 0.3308, 0.6051], ["Ga", 0.3343, 0.6655, 0.6036], ["Ga", 0.3306, 0.163, 0.6045], ["Ga", 0.4966, 0.4919, 0.6026], ["Ga", 0.6638, 0.8309, 0.6043], ["Ga", 0.4965, 0.9975, 0.6041], ["Ga", 0.667, 0.3313, 0.6041], ["Ga", 0.8315, 0.6638, 0.6051], ["Ga", 0.8291, 0.1609, 0.6038], ["N", 0.1661, 0.6653, 0.5913], ["N", 0.3292, 0.9963, 0.5914], ["N", 0.1645, 0.1642, 0.5916], ["N", 0.3301, 0.4951, 0.5901], ["N", 0.5, 0.8332, 0.5902], ["N", 0.4976, 0.3261, 0.5897], ["N", 0.6641, 0.6633, 0.5913], ["N", 0.8328, 0.996, 0.5909], ["N", 0.6642, 0.1633, 0.5905], ["N", 0.8344, 0.4993, 0.591], ["N", 0.0003, 0.8319, 0.5923], ["N", 0.9979, 0.3282, 0.5909], ["Ga", 0.1666, 0.6671, 0.5491], ["Ga", 0.3324, 0.9992, 0.5491], ["Ga", 0.1663, 0.1664, 0.5493], ["Ga", 0.3324, 0.4991, 0.5485], ["Ga", 0.5003, 0.8336, 0.5485], ["Ga", 0.4995, 0.3319, 0.5483], ["Ga", 0.6667, 0.6666, 0.5489], ["Ga", 0.8339, 0.9996, 0.5489], ["Ga", 0.6662, 0.1662, 0.5487], ["Ga", 0.8336, 0.5002, 0.5489], ["Ga", 0.0006, 0.8336, 0.5497], ["Ga", 0.0001, 0.3328, 0.5488], ["N", 0.0, 0.5, 0.5349], ["N", 0.1667, 0.8333, 0.5349], ["N", 0.0, 0.0, 0.5349], ["N", 0.1667, 0.3333, 0.5349], ["N", 0.3333, 0.6667, 0.5349], ["N", 0.3333, 0.1667, 0.5349], ["N", 0.5, 0.5, 0.5349], ["N", 0.6667, 0.8333, 0.5349], ["N", 0.5, 0.0, 0.5349], ["N", 0.6667, 0.3333, 0.5349], ["N", 0.8333, 0.6667, 0.5349], ["N", 0.8333, 0.1667, 0.5349], ["Ga", 0.0, 0.5, 0.4927], ["Ga", 0.1667, 0.8333, 0.4927], ["Ga", 0.0, 0.0, 0.4927], ["Ga", 0.1667, 0.3333, 0.4927], ["Ga", 0.3333, 0.6667, 0.4927], ["Ga", 0.3333, 0.1667, 0.4927], ["Ga", 0.5, 0.5, 0.4927], ["Ga", 0.6667, 0.8333, 0.4927], ["Ga", 0.5, 0.0, 0.4927], ["Ga", 0.6667, 0.3333, 0.4927], ["Ga", 0.8333, 0.6667, 0.4927], ["Ga", 0.8333, 0.1667, 0.4927], ["N", 0.1667, 0.6667, 0.4789], ["N", 0.3333, 1.0, 0.4789], ["N", 0.1667, 0.1667, 0.4789], ["N", 0.3333, 0.5, 0.4789], ["N", 0.5, 0.8333, 0.4789], ["N", 0.5, 0.3333, 0.4789], ["N", 0.6667, 0.6667, 0.4789], ["N", 0.8333, 1.0, 0.4789], ["N", 0.6667, 0.1667, 0.4789], ["N", 0.8333, 0.5, 0.4789], ["N", 0.0, 0.8333, 0.4789], ["N", 1.0, 0.3333, 0.4789], ["Ga", 0.1667, 0.6667, 0.4367], ["Ga", 0.3333, 1.0, 0.4367], ["Ga", 0.1667, 0.1667, 0.4367], ["Ga", 0.3333, 0.5, 0.4367], ["Ga", 0.5, 0.8333, 0.4367], ["Ga", 0.5, 0.3333, 0.4367], ["Ga", 0.6667, 0.6667, 0.4367], ["Ga", 0.8333, 1.0, 0.4367], ["Ga", 0.6667, 0.1667, 0.4367], ["Ga", 0.8333, 0.5, 0.4367], ["Ga", 0.0, 0.8333, 0.4367], ["Ga", 1.0, 0.3333, 0.4367], ["N", 0.0, 0.5, 0.4229], ["N", 0.1667, 0.8333, 0.4229], ["N", 0.0, 0.0, 0.4229], ["N", 0.1667, 0.3333, 0.4229], ["N", 0.3333, 0.6667, 0.4229], ["N", 0.3333, 0.1667, 0.4229], ["N", 0.5, 0.5, 0.4229], ["N", 0.6667, 0.8333, 0.4229], ["N", 0.5, 0.0, 0.4229], ["N", 0.6667, 0.3333, 0.4229], ["N", 0.8333, 0.6667, 0.4229], ["N", 0.8333, 0.1667, 0.4229], ["Ga", 0.0, 0.5, 0.3808], ["Ga", 0.1667, 0.8333, 0.3808], ["Ga", 0.0, 0.0, 0.3808], ["Ga", 0.1667, 0.3333, 0.3808], ["Ga", 0.3333, 0.6667, 0.3808], ["Ga", 0.3333, 0.1667, 0.3808], ["Ga", 0.5, 0.5, 0.3808], ["Ga", 0.6667, 0.8333, 0.3808], ["Ga", 0.5, 0.0, 0.3808], ["Ga", 0.6667, 0.3333, 0.3808], ["Ga", 0.8333, 0.6667, 0.3808], ["Ga", 0.8333, 0.1667, 0.3808], ["N", 0.1667, 0.6667, 0.367], ["N", 0.3333, 1.0, 0.367], ["N", 0.1667, 0.1667, 0.367], ["N", 0.3333, 0.5, 0.367], ["N", 0.5, 0.8333, 0.367], ["N", 0.5, 0.3333, 0.367], ["N", 0.6667, 0.6667, 0.367], ["N", 0.8333, 1.0, 0.367], ["N", 0.6667, 0.1667, 0.367], ["N", 0.8333, 0.5, 0.367], ["N", 0.0, 0.8333, 0.367], ["N", 1.0, 0.3333, 0.367], ["H", 0.3333, 1.0, 0.345], ["H", 0.1667, 0.1667, 0.345], ["H", 0.3333, 0.5, 0.345], ["H", 0.5, 0.8333, 0.345], ["H", 0.6667, 0.6667, 0.345], ["H", 0.6667, 0.1667, 0.345], ["H", 0.8333, 0.5, 0.345], ["H", 0.0, 0.8333, 0.345], ["H", 1.0, 0.3333, 0.345], ["Ga", 0.0034, 0.5067, 0.0022], ["Ga", 0.1734, 0.8385, 0.001], ["Ga", 0.0016, 0.9966, 0.0001], ["Ga", 0.1657, 0.341, 0.0012], ["Ga", 0.3362, 0.6705, 0.9985], ["Ga", 0.3341, 0.17, 0.0001], ["Ga", 0.4974, 0.501, 0.9969], ["Ga", 0.6719, 0.8371, 0.9965], ["Ga", 0.5037, 0.0086, 0.0004], ["Ga", 0.665, 0.3361, 0.003], ["Ga", 0.8343, 0.6651, 0.9985], ["Ga", 0.8359, 0.1708, 0.0016], ["N", 0.1731, 0.6718, 0.0144], ["N", 0.3375, 0.0071, 0.0147], ["N", 0.1656, 0.1694, 0.0129], ["N", 0.3365, 0.5061, 0.0136], ["N", 0.5055, 0.8391, 0.0116], ["N", 0.4981, 0.3381, 0.014], ["N", 0.6667, 0.6683, 0.0113], ["N", 0.835, 0.0001, 0.0134], ["N", 0.6692, 0.1703, 0.0147], ["N", 0.8336, 0.5018, 0.0149], ["N", 0.0016, 0.8313, 0.0137], ["N", 0.0, 0.3379, 0.015], ["Ga", 0.1684, 0.6676, 0.0561], ["Ga", 0.334, 0.0012, 0.0563], ["Ga", 0.1664, 0.1669, 0.0555], ["Ga", 0.3347, 0.5016, 0.0555], ["Ga", 0.5012, 0.8338, 0.0548], ["Ga", 0.4991, 0.3346, 0.0559], ["Ga", 0.6663, 0.6667, 0.0544], ["Ga", 0.833, 0.9989, 0.0555], ["Ga", 0.6668, 0.1668, 0.0565], ["Ga", 0.8336, 0.5009, 0.0564], ["Ga", 0.9998, 0.8324, 0.0557], ["Ga", 0.0001, 0.3339, 0.0565], ["N", 0.0, 0.5, 0.0698], ["N", 0.1667, 0.8333, 0.0698], ["N", 0.0, 0.0, 0.0698], ["N", 0.1667, 0.3333, 0.0698], ["N", 0.3333, 0.6667, 0.0698], ["N", 0.3333, 0.1667, 0.0698], ["N", 0.5, 0.5, 0.0698], ["N", 0.6667, 0.8333, 0.0698], ["N", 0.5, 0.0, 0.0698], ["N", 0.6667, 0.3333, 0.0698], ["N", 0.8333, 0.6667, 0.0698], ["N", 0.8333, 0.1667, 0.0698], ["Ga", 0.0, 0.5, 0.1119], ["Ga", 0.1667, 0.8333, 0.1119], ["Ga", 0.0, 0.0, 0.1119], ["Ga", 0.1667, 0.3333, 0.1119], ["Ga", 0.3333, 0.6667, 0.1119], ["Ga", 0.3333, 0.1667, 0.1119], ["Ga", 0.5, 0.5, 0.1119], ["Ga", 0.6667, 0.8333, 0.1119], ["Ga", 0.5, 0.0, 0.1119], ["Ga", 0.6667, 0.3333, 0.1119], ["Ga", 0.8333, 0.6667, 0.1119], ["Ga", 0.8333, 0.1667, 0.1119], ["N", 0.1667, 0.6667, 0.1257], ["N", 0.3333, 1.0, 0.1257], ["N", 0.1667, 0.1667, 0.1257], ["N", 0.3333, 0.5, 0.1257], ["N", 0.5, 0.8333, 0.1257], ["N", 0.5, 0.3333, 0.1257], ["N", 0.6667, 0.6667, 0.1257], ["N", 0.8333, 1.0, 0.1257], ["N", 0.6667, 0.1667, 0.1257], ["N", 0.8333, 0.5, 0.1257], ["N", 0.0, 0.8333, 0.1257], ["N", 1.0, 0.3333, 0.1257], ["Ga", 0.1667, 0.6667, 0.1679], ["Ga", 0.3333, 1.0, 0.1679], ["Ga", 0.1667, 0.1667, 0.1679], ["Ga", 0.3333, 0.5, 0.1679], ["Ga", 0.5, 0.8333, 0.1679], ["Ga", 0.5, 0.3333, 0.1679], ["Ga", 0.6667, 0.6667, 0.1679], ["Ga", 0.8333, 1.0, 0.1679], ["Ga", 0.6667, 0.1667, 0.1679], ["Ga", 0.8333, 0.5, 0.1679], ["Ga", 0.0, 0.8333, 0.1679], ["Ga", 1.0, 0.3333, 0.1679], ["N", 0.0, 0.5, 0.1817], ["N", 0.1667, 0.8333, 0.1817], ["N", 0.0, 0.0, 0.1817], ["N", 0.1667, 0.3333, 0.1817], ["N", 0.3333, 0.6667, 0.1817], ["N", 0.3333, 0.1667, 0.1817], ["N", 0.5, 0.5, 0.1817], ["N", 0.6667, 0.8333, 0.1817], ["N", 0.5, 0.0, 0.1817], ["N", 0.6667, 0.3333, 0.1817], ["N", 0.8333, 0.6667, 0.1817], ["N", 0.8333, 0.1667, 0.1817], ["Ga", 0.0, 0.5, 0.2239], ["Ga", 0.1667, 0.8333, 0.2239], ["Ga", 0.0, 0.0, 0.2239], ["Ga", 0.1667, 0.3333, 0.2239], ["Ga", 0.3333, 0.6667, 0.2239], ["Ga", 0.3333, 0.1667, 0.2239], ["Ga", 0.5, 0.5, 0.2239], ["Ga", 0.6667, 0.8333, 0.2239], ["Ga", 0.5, 0.0, 0.2239], ["Ga", 0.6667, 0.3333, 0.2239], ["Ga", 0.8333, 0.6667, 0.2239], ["Ga", 0.8333, 0.1667, 0.2239], ["N", 0.1667, 0.6667, 0.2377], ["N", 0.3333, 1.0, 0.2377], ["N", 0.1667, 0.1667, 0.2377], ["N", 0.3333, 0.5, 0.2377], ["N", 0.5, 0.8333, 0.2377], ["N", 0.5, 0.3333, 0.2377], ["N", 0.6667, 0.6667, 0.2377], ["N", 0.8333, 1.0, 0.2377], ["N", 0.6667, 0.1667, 0.2377], ["N", 0.8333, 0.5, 0.2377], ["N", 0.0, 0.8333, 0.2377], ["N", 1.0, 0.3333, 0.2377], ["H", 0.3333, 1.0, 0.2597], ["H", 0.1667, 0.1667, 0.2597], ["H", 0.3333, 0.5, 0.2597], ["H", 0.5, 0.8333, 0.2597], ["H", 0.6667, 0.6667, 0.2597], ["H", 0.6667, 0.1667, 0.2597], ["H", 0.8333, 0.5, 0.2597], ["H", 0.0, 0.8333, 0.2597], ["H", 1.0, 0.3333, 0.2597], ["O", 0.1744, 0.8229, 0.6474], ["O", 0.1544, 0.5642, 0.8739], ["O", 0.8207, 0.2143, 0.7457], ["O", 0.2101, 0.9382, 0.8254], ["O", 0.4243, 0.2954, 0.9094], ["Hf", 0.3512, 0.5095, 0.6653], ["O", 0.2807, 0.2326, 0.8013], ["O", 0.8969, 0.7512, 0.7003], ["O", 0.4129, 0.0247, 0.9069], ["O", 0.9439, 0.3829, 0.9177], ["O", 0.7508, 0.1455, 0.6952], ["Hf", 0.8114, 0.5833, 0.8686], ["O", 0.0076, 0.012, 0.6464], ["O", 0.8183, 0.0492, 0.8983], ["Hf", 0.3333, 0.8877, 0.8006], ["O", 0.559, 0.6176, 0.688], ["Y", 0.9857, 0.6411, 0.6737], ["Hf", 0.5966, 0.6455, 0.8398], ["Hf", 0.5066, 0.194, 0.9339], ["O", 0.0051, 0.2681, 0.8698], ["Hf", 0.3258, 0.947, 0.6772], ["O", 0.0548, 0.2725, 0.7738], ["O", 0.7797, 0.2343, 0.8019], ["O", 0.3416, 0.69, 0.958], ["O", 0.0309, 0.2143, 0.6979], ["O", 0.1698, 0.3694, 0.962], ["O", 0.1891, 0.7616, 0.9119], ["O", 0.3915, 0.8731, 0.8487], ["Hf", 0.0121, 0.0836, 0.8777], ["Y", 0.996, 0.8525, 0.8165], ["O", 0.1168, 0.5117, 0.7464], ["O", 0.1704, 0.7692, 0.7058], ["Y", 0.0237, 0.8079, 0.9331], ["Hf", 0.8545, 0.0599, 0.7261], ["O", 0.6698, 0.1298, 0.8592], ["O", 0.7802, 0.6632, 0.8253], ["Hf", 0.3625, 0.863, 0.936], ["O", 0.5003, 0.1448, 0.6894], ["O", 0.3872, 0.3296, 0.747], ["Hf", 0.6294, 0.9753, 0.6698], ["O", 0.639, 0.8311, 0.8511], ["O", 0.624, 0.4117, 0.7033], ["O", 0.5344, 0.9037, 0.7973], ["Hf", 0.9499, 0.3107, 0.6696], ["Y", 0.1964, 0.3553, 0.7335], ["O", 0.2009, 0.859, 0.962], ["O", 0.4449, 0.1644, 0.8524], ["O", 0.6756, 0.6454, 0.8855], ["O", 0.5633, 0.1743, 0.7491], ["O", 0.0099, 0.704, 0.8514], ["Hf", 0.4227, 0.3123, 0.8673], ["Hf", 0.4104, 0.2004, 0.7753], ["Hf", 0.5579, 0.9266, 0.8704], ["Hf", 0.7778, 0.559, 0.7801], ["O", 0.4418, 0.8593, 0.6944], ["Hf", 0.9459, 0.3909, 0.7702], ["O", 0.4723, 0.4516, 0.6415], ["O", 0.8886, 0.6018, 0.9077], ["O", 0.6559, 0.3356, 0.9632], ["Hf", 0.5265, 0.7558, 0.7693], ["O", 0.489, 0.8161, 0.9081], ["O", 0.9227, 0.5089, 0.801], ["Hf", 0.2752, 0.6799, 0.7231], ["O", 0.3596, 0.7865, 0.7593], ["O", 0.6942, 0.9408, 0.7545], ["Hf", 0.5295, 0.5023, 0.7256], ["O", 0.8454, 0.4117, 0.8567], ["O", 0.9864, 0.9675, 0.9602], ["O", 0.498, 0.0345, 0.9605], ["Hf", 0.6366, 0.2648, 0.8304], ["Hf", 0.2756, 0.3102, 0.9374], ["Hf", 0.8696, 0.0364, 0.9403], ["O", 0.2008, 0.6912, 0.8093], ["O", 0.4994, 0.1073, 0.8023], ["Hf", 0.6997, 0.2821, 0.7164], ["O", 0.8414, 0.1635, 0.9623], ["Y", 0.239, 0.9111, 0.8708], ["O", 0.1614, 0.3301, 0.6465], ["O", 0.5227, 0.6451, 0.8017], ["O", 0.3345, 0.3354, 0.6913], ["Hf", 0.5034, 0.3077, 0.6673], ["O", 0.0057, 0.5259, 0.9629], ["O", 0.4851, 0.9852, 0.644], ["O", 0.1989, 0.0208, 0.6955], ["O", 0.4106, 0.4897, 0.854], ["O", 0.8139, 0.1542, 0.6438], ["O", 0.8313, 0.671, 0.6451], ["O", 0.6941, 0.8487, 0.9549], ["O", 0.0012, 0.4805, 0.6439], ["Y", 0.1544, 0.5379, 0.9286], ["O", 0.4699, 0.4936, 0.957], ["Hf", 0.1555, 0.1457, 0.6719], ["O", 0.0058, 0.0345, 0.7396], ["Hf", 0.7553, 0.7554, 0.6743], ["O", 0.6054, 0.3731, 0.7959], ["O", 0.2711, 0.9934, 0.7679], ["Hf", 0.8298, 0.4592, 0.9392], ["O", 0.2217, 0.5114, 0.6961], ["O", 0.4091, 0.5945, 0.7382], ["O", 0.6216, 0.428, 0.8525], ["O", 0.2101, 0.2306, 0.8623], ["O", 0.3204, 0.1536, 0.6459], ["Hf", 0.6485, 0.0889, 0.7756], ["Hf", 0.0616, 0.5617, 0.835], ["O", 0.6543, 0.3328, 0.6429], ["Y", 0.5527, 0.6648, 0.9248], ["O", 0.3427, 0.1913, 0.96], ["Hf", 0.8322, 0.2617, 0.8853], ["O", 0.8092, 0.4429, 0.7501], ["O", 0.6646, 0.6159, 0.7546], ["O", 0.14, 0.4176, 0.8255], ["O", 0.8413, 0.6437, 0.9592], ["O", 0.6854, 0.2931, 0.9103], ["O", 0.6718, 0.8452, 0.6445], ["O", 0.3005, 0.4683, 0.9091], ["O", 0.9491, 0.7567, 0.7743], ["O", 0.9882, 0.0449, 0.8317], ["Hf", 0.2132, 0.4281, 0.8673], ["O", 0.8898, 0.4177, 0.6946], ["Hf", 0.1132, 0.2318, 0.8112], ["Y", 0.0724, 0.8836, 0.735], ["O", 0.7557, 0.9164, 0.6958], ["O", 0.3541, 0.653, 0.6419], ["O", 0.0845, 0.1659, 0.9189], ["O", 0.0477, 0.9289, 0.8897]]}, "definitions": "The barrier for holes is the channel's valence edge less the insulator's, and that for electrons is the insulator's conduction edge less the channel's. By our own rule, the glass's valence edge passes over one filled level for every 20 anions, which in oxides usually puts it 0.2 to 0.7 eV under the highest, and with nitrogen can put it further. Its conduction edge passes over up to as many empty levels that are spread over fewer than ten atoms.", "run_times": ["r²SCAN and HSE06 on the channel's crystal (4 atoms): 11 s on 16 vCPUs (Intel Xeon).", "melt, quench and vibrations of the glass with PET-MAD, 6 runs (87 atoms): 1,227 to 1,283 s each on 4 vCPUs (AMD EPYC).", "r²SCAN relaxation of the glass in the DFT code, 6 runs (87 atoms): 89 to 566 s each on 16 vCPUs (AMD EPYC, Intel Xeon).", "levels of the glass in the DFT code, once with HSE06 and twice with dielectric-dependent PBE0, 6 runs (87 atoms): 328 to 394 s each on 16 vCPUs (AMD EPYC).", "melt and quench of the insulator on the channel with PET-MAD, 10 runs (293 atoms): 897 to 1,518 s each on 16 vCPUs (AMD EPYC, Intel Xeon).", "r²SCAN relaxation of the stack in the DFT code, 10 runs (383 atoms): 543 to 1,703 s each on 16 vCPUs (Intel Xeon)."]}